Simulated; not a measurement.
{"material": "amorphous Sc₀.₉Zr₀.₁O₁.₅₅ on 4H-SiC", "family": "amorphous insulators on GaN and silicon carbide", "design": {"channel": "4H-SiC", "host": "Sc", "guest": "Zr", "share": 0.1, "nitrogen": 0}, "what": "one periodic stack of amorphous Sc₀.₉Zr₀.₁O₁.₅₅ and 4H-SiC(0001), with two interfaces", "formula": "Sc36Zr4C120H24O74Si120", "method": "Quenched from the melt with the learned potential PET-MAD, and partly relaxed in r²SCAN with the channel's inner planes held. The barriers use this stack's line-up, HSE06 edges for the channel, and dielectric-dependent PBE0 edges for the vibrating glass. The channel is two mirrored halves, whose backs are capped with hydrogen and face each other across a gap.", "check_against_measurements": {"summary": "Barriers for holes were compared with 18 photoemission values from three groups, mostly of simple oxides on GaN. A change of insulator within one group's values was 0.63 eV off, against 1.03 eV for predicting no change, but among the metal oxides alone it was hardly better than predicting no change. Barriers for electrons failed the same check (1.6 eV off, no better than no change), and oxynitrides, the interface's own dipole and the other properties are unchecked.", "properties": {"barrier for holes": {"bar": "missed, with an error in a change of 0.63 eV, where 0.5 was allowed and predicting no change gives 1.03", "least_change_taken_as_resolved": "0.65 eV"}}, "failed": {"barrier for electrons": "an error in a change of 1.63 eV, against a bar of 0.50 and 1.60 for predicting no change"}}, "known_limit": "Against 12 measured cases on GaN and SiC, ten of this method's conduction edges were within about 0.8 eV, as often high as low. MgO's was about 3 eV too low, and that of an oxide of Al and Ti 1.5 eV too high. So a change in the barrier for electrons between insulators was no better than predicting none.", "caveats": ["By our own rule, a cell is partly crystallised if its cations' strongest Bragg peak is over half a perfect crystal's. Glassy ones have 0.15 to 0.4 of it, and some lie between.", "The hybrid's gaps of these glasses can miss those of real films by about 2 eV either way. Silica's is 9.9 eV against a measured 8.9 (Afanas'ev and Stesmans, 2000), and MgO's barriers on GaN are 2.3 eV for holes and 0.1 for electrons, against a measured 1.2 and 2.8 (Supardan and colleagues, 2019)."], "quench_ps": 13.8, "partly_crystallised": false, "strongest_bragg_peak_of_the_cations": 0.313, "barriers_ev": {"electrons": 1.1, "holes": 1.586}, "r2scan_gap_at_one_k_point_ev": 1.834, "largest_force_left_ev_angstrom": 0.241, "structure_from_learned_potential": {"lattice_angstrom": [[9.228, 5.328, 0.0], [-9.228, 5.328, 0.0], [0.0, 0.0, 46.275]], "sites_fractional": [["Si", 0.0013, 0.5039, 0.5923], ["Si", 0.168, 0.8418, 0.5928], ["Si", 0.9993, 0.0052, 0.5935], ["Si", 0.1657, 0.3348, 0.5903], ["Si", 0.3376, 0.6731, 0.5914], ["Si", 0.3386, 0.1723, 0.5919], ["Si", 0.5041, 0.5045, 0.5904], ["Si", 0.669, 0.8395, 0.5934], ["Si", 0.5014, 0.0054, 0.5919], ["Si", 0.6698, 0.3402, 0.5932], ["Si", 0.8312, 0.6716, 0.5951], ["Si", 0.8362, 0.1747, 0.5935], ["C", 0.169, 0.6726, 0.5796], ["C", 0.3346, 0.004, 0.5783], ["C", 0.1682, 0.1681, 0.5787], ["C", 0.335, 0.5041, 0.5784], ["C", 0.503, 0.8386, 0.5788], ["C", 0.5038, 0.3376, 0.5782], ["C", 0.6693, 0.6733, 0.5789], ["C", 0.8344, 0.0059, 0.5796], ["C", 0.6687, 0.1729, 0.5793], ["C", 0.835, 0.5065, 0.5798], ["C", 0.9984, 0.8368, 0.5801], ["C", 0.0009, 0.3384, 0.578], ["Si", 0.1669, 0.6677, 0.5381], ["Si", 0.3333, 0.0004, 0.5377], ["Si", 0.1665, 0.1661, 0.5379], ["Si", 0.3335, 0.5008, 0.5375], ["Si", 0.5008, 0.8343, 0.5379], ["Si", 0.5008, 0.3336, 0.5376], ["Si", 0.6679, 0.6683, 0.538], ["Si", 0.8335, 0.001, 0.5384], ["Si", 0.6672, 0.168, 0.5382], ["Si", 0.8333, 0.5013, 0.5384], ["Si", 0.9991, 0.8336, 0.5386], ["Si", 0.9996, 0.3339, 0.5376], ["C", 0.1667, 0.5, 0.5243], ["C", 0.3333, 0.8333, 0.5243], ["C", 0.1667, 1.0, 0.5243], ["C", 0.3333, 0.3333, 0.5243], ["C", 0.5, 0.6667, 0.5243], ["C", 0.5, 0.1667, 0.5243], ["C", 0.6667, 0.5, 0.5243], ["C", 0.8333, 0.8333, 0.5243], ["C", 0.6667, 1.0, 0.5243], ["C", 0.8333, 0.3333, 0.5243], ["C", 0.0, 0.6667, 0.5243], ["C", 0.0, 0.1667, 0.5243], ["Si", 0.1667, 0.5, 0.4834], ["Si", 0.3333, 0.8333, 0.4834], ["Si", 0.1667, 1.0, 0.4834], ["Si", 0.3333, 0.3333, 0.4834], ["Si", 0.5, 0.6667, 0.4834], ["Si", 0.5, 0.1667, 0.4834], ["Si", 0.6667, 0.5, 0.4834], ["Si", 0.8333, 0.8333, 0.4834], ["Si", 0.6667, 1.0, 0.4834], ["Si", 0.8333, 0.3333, 0.4834], ["Si", 0.0, 0.6667, 0.4834], ["Si", 0.0, 0.1667, 0.4834], ["C", 0.1667, 0.6667, 0.4697], ["C", 0.3333, 0.0, 0.4697], ["C", 0.1667, 0.1667, 0.4697], ["C", 0.3333, 0.5, 0.4697], ["C", 0.5, 0.8333, 0.4697], ["C", 0.5, 0.3333, 0.4697], ["C", 0.6667, 0.6667, 0.4697], ["C", 0.8333, 0.0, 0.4697], ["C", 0.6667, 0.1667, 0.4697], ["C", 0.8333, 0.5, 0.4697], ["C", 0.0, 0.8333, 0.4697], ["C", 0.0, 0.3333, 0.4697], ["Si", 0.1667, 0.6667, 0.429], ["Si", 0.3333, 0.0, 0.429], ["Si", 0.1667, 0.1667, 0.429], ["Si", 0.3333, 0.5, 0.429], ["Si", 0.5, 0.8333, 0.429], ["Si", 0.5, 0.3333, 0.429], ["Si", 0.6667, 0.6667, 0.429], ["Si", 0.8333, 0.0, 0.429], ["Si", 0.6667, 0.1667, 0.429], ["Si", 0.8333, 0.5, 0.429], ["Si", 0.0, 0.8333, 0.429], ["Si", 0.0, 0.3333, 0.429], ["C", 1.0, 0.5, 0.4155], ["C", 0.1667, 0.8333, 0.4155], ["C", 0.0, 0.0, 0.4155], ["C", 0.1667, 0.3333, 0.4155], ["C", 0.3333, 0.6667, 0.4155], ["C", 0.3333, 0.1667, 0.4155], ["C", 0.5, 0.5, 0.4155], ["C", 0.6667, 0.8333, 0.4155], ["C", 0.5, 1.0, 0.4155], ["C", 0.6667, 0.3333, 0.4155], ["C", 0.8333, 0.6667, 0.4155], ["C", 0.8333, 0.1667, 0.4155], ["Si", 1.0, 0.5, 0.3746], ["Si", 0.1667, 0.8333, 0.3746], ["Si", 0.0, 0.0, 0.3746], ["Si", 0.1667, 0.3333, 0.3746], ["Si", 0.3333, 0.6667, 0.3746], ["Si", 0.3333, 0.1667, 0.3746], ["Si", 0.5, 0.5, 0.3746], ["Si", 0.6667, 0.8333, 0.3746], ["Si", 0.5, 1.0, 0.3746], ["Si", 0.6667, 0.3333, 0.3746], ["Si", 0.8333, 0.6667, 0.3746], ["Si", 0.8333, 0.1667, 0.3746], ["C", 0.1667, 0.6667, 0.3609], ["C", 0.3333, 0.0, 0.3609], ["C", 0.1667, 0.1667, 0.3609], ["C", 0.3333, 0.5, 0.3609], ["C", 0.5, 0.8333, 0.3609], ["C", 0.5, 0.3333, 0.3609], ["C", 0.6667, 0.6667, 0.3609], ["C", 0.8333, 0.0, 0.3609], ["C", 0.6667, 0.1667, 0.3609], ["C", 0.8333, 0.5, 0.3609], ["C", 0.0, 0.8333, 0.3609], ["C", 0.0, 0.3333, 0.3609], ["H", 0.1667, 0.6667, 0.3378], ["H", 0.3333, 0.0, 0.3378], ["H", 0.1667, 0.1667, 0.3378], ["H", 0.3333, 0.5, 0.3378], ["H", 0.5, 0.8333, 0.3378], ["H", 0.5, 0.3333, 0.3378], ["H", 0.6667, 0.6667, 0.3378], ["H", 0.8333, 0.0, 0.3378], ["H", 0.6667, 0.1667, 0.3378], ["H", 0.8333, 0.5, 0.3378], ["H", 0.0, 0.8333, 0.3378], ["H", 0.0, 0.3333, 0.3378], ["Si", 0.0014, 0.5026, 0.9993], ["Si", 0.1665, 0.8342, 0.0012], ["Si", 0.9985, 1.0, 0.0075], ["Si", 0.1674, 0.335, 0.9996], ["Si", 0.3319, 0.6676, 0.9996], ["Si", 0.3339, 0.1638, 0.0006], ["Si", 0.4961, 0.4993, 0.9987], ["Si", 0.6617, 0.8337, 0.9974], ["Si", 0.4962, 0.9994, 0.0005], ["Si", 0.6671, 0.3339, 0.9993], ["Si", 0.8305, 0.6683, 0.9988], ["Si", 0.8292, 0.1681, 0.9983], ["C", 0.165, 0.6671, 0.0139], ["C", 0.3316, 0.9992, 0.0146], ["C", 0.1671, 0.167, 0.0133], ["C", 0.3323, 0.5005, 0.0137], ["C", 0.499, 0.8341, 0.0134], ["C", 0.4995, 0.3333, 0.0132], ["C", 0.6641, 0.6682, 0.0119], ["C", 0.8309, 0.001, 0.0122], ["C", 0.6648, 0.1666, 0.0134], ["C", 0.8334, 0.5017, 0.0126], ["C", 0.9981, 0.8328, 0.0142], ["C", 0.9978, 0.3331, 0.0124], ["Si", 0.1665, 0.6663, 0.0545], ["Si", 0.3337, 0.9999, 0.0549], ["Si", 0.1676, 0.1675, 0.0551], ["Si", 0.3335, 0.5006, 0.0542], ["Si", 0.4997, 0.8329, 0.0541], ["Si", 0.5005, 0.3336, 0.0541], ["Si", 0.6654, 0.6666, 0.0535], ["Si", 0.8319, 0.0001, 0.0546], ["Si", 0.6665, 0.1671, 0.0542], ["Si", 0.8331, 0.5, 0.0539], ["Si", 0.9994, 0.8325, 0.0553], ["Si", 0.9994, 0.3339, 0.0538], ["C", 0.1667, 0.5, 0.0679], ["C", 0.3333, 0.8333, 0.0679], ["C", 0.1667, 1.0, 0.0679], ["C", 0.3333, 0.3333, 0.0679], ["C", 0.5, 0.6667, 0.0679], ["C", 0.5, 0.1667, 0.0679], ["C", 0.6667, 0.5, 0.0679], ["C", 0.8333, 0.8333, 0.0679], ["C", 0.6667, 1.0, 0.0679], ["C", 0.8333, 0.3333, 0.0679], ["C", 0.0, 0.6667, 0.0679], ["C", 0.0, 0.1667, 0.0679], ["Si", 0.1667, 0.5, 0.1088], ["Si", 0.3333, 0.8333, 0.1088], ["Si", 0.1667, 1.0, 0.1088], ["Si", 0.3333, 0.3333, 0.1088], ["Si", 0.5, 0.6667, 0.1088], ["Si", 0.5, 0.1667, 0.1088], ["Si", 0.6667, 0.5, 0.1088], ["Si", 0.8333, 0.8333, 0.1088], ["Si", 0.6667, 1.0, 0.1088], ["Si", 0.8333, 0.3333, 0.1088], ["Si", 0.0, 0.6667, 0.1088], ["Si", 0.0, 0.1667, 0.1088], ["C", 0.1667, 0.6667, 0.1224], ["C", 0.3333, 0.0, 0.1224], ["C", 0.1667, 0.1667, 0.1224], ["C", 0.3333, 0.5, 0.1224], ["C", 0.5, 0.8333, 0.1224], ["C", 0.5, 0.3333, 0.1224], ["C", 0.6667, 0.6667, 0.1224], ["C", 0.8333, 0.0, 0.1224], ["C", 0.6667, 0.1667, 0.1224], ["C", 0.8333, 0.5, 0.1224], ["C", 0.0, 0.8333, 0.1224], ["C", 0.0, 0.3333, 0.1224], ["Si", 0.1667, 0.6667, 0.1632], ["Si", 0.3333, 0.0, 0.1632], ["Si", 0.1667, 0.1667, 0.1632], ["Si", 0.3333, 0.5, 0.1632], ["Si", 0.5, 0.8333, 0.1632], ["Si", 0.5, 0.3333, 0.1632], ["Si", 0.6667, 0.6667, 0.1632], ["Si", 0.8333, 0.0, 0.1632], ["Si", 0.6667, 0.1667, 0.1632], ["Si", 0.8333, 0.5, 0.1632], ["Si", 0.0, 0.8333, 0.1632], ["Si", 0.0, 0.3333, 0.1632], ["C", 1.0, 0.5, 0.1767], ["C", 0.1667, 0.8333, 0.1767], ["C", 0.0, 0.0, 0.1767], ["C", 0.1667, 0.3333, 0.1767], ["C", 0.3333, 0.6667, 0.1767], ["C", 0.3333, 0.1667, 0.1767], ["C", 0.5, 0.5, 0.1767], ["C", 0.6667, 0.8333, 0.1767], ["C", 0.5, 1.0, 0.1767], ["C", 0.6667, 0.3333, 0.1767], ["C", 0.8333, 0.6667, 0.1767], ["C", 0.8333, 0.1667, 0.1767], ["Si", 1.0, 0.5, 0.2176], ["Si", 0.1667, 0.8333, 0.2176], ["Si", 0.0, 0.0, 0.2176], ["Si", 0.1667, 0.3333, 0.2176], ["Si", 0.3333, 0.6667, 0.2176], ["Si", 0.3333, 0.1667, 0.2176], ["Si", 0.5, 0.5, 0.2176], ["Si", 0.6667, 0.8333, 0.2176], ["Si", 0.5, 1.0, 0.2176], ["Si", 0.6667, 0.3333, 0.2176], ["Si", 0.8333, 0.6667, 0.2176], ["Si", 0.8333, 0.1667, 0.2176], ["C", 0.1667, 0.6667, 0.2313], ["C", 0.3333, 0.0, 0.2313], ["C", 0.1667, 0.1667, 0.2313], ["C", 0.3333, 0.5, 0.2313], ["C", 0.5, 0.8333, 0.2313], ["C", 0.5, 0.3333, 0.2313], ["C", 0.6667, 0.6667, 0.2313], ["C", 0.8333, 0.0, 0.2313], ["C", 0.6667, 0.1667, 0.2313], ["C", 0.8333, 0.5, 0.2313], ["C", 0.0, 0.8333, 0.2313], ["C", 0.0, 0.3333, 0.2313], ["H", 0.1667, 0.6667, 0.2544], ["H", 0.3333, 0.0, 0.2544], ["H", 0.1667, 0.1667, 0.2544], ["H", 0.3333, 0.5, 0.2544], ["H", 0.5, 0.8333, 0.2544], ["H", 0.5, 0.3333, 0.2544], ["H", 0.6667, 0.6667, 0.2544], ["H", 0.8333, 0.0, 0.2544], ["H", 0.6667, 0.1667, 0.2544], ["H", 0.8333, 0.5, 0.2544], ["H", 0.0, 0.8333, 0.2544], ["H", 0.0, 0.3333, 0.2544], ["O", 0.2004, 0.31, 0.7832], ["O", 0.0793, 0.7694, 0.808], ["Sc", 0.0479, 0.0587, 0.7133], ["O", 0.668, 0.3332, 0.9635], ["O", 0.8645, 0.5587, 0.7428], ["Sc", 0.859, 0.9057, 0.7669], ["O", 0.1723, 0.3323, 0.965], ["Sc", 0.4838, 0.8236, 0.8219], ["O", 0.8992, 0.0828, 0.7414], ["O", 0.6488, 0.3559, 0.8698], ["O", 0.8636, 0.5088, 0.9128], ["O", 0.7577, 0.6682, 0.6902], ["O", 0.3435, 0.076, 0.6804], ["O", 0.8488, 0.1945, 0.6282], ["Sc", 0.6399, 0.5144, 0.6586], ["O", 0.0236, 0.3488, 0.9146], ["O", 0.6683, 0.8432, 0.6291], ["O", 0.6719, 0.3498, 0.6294], ["O", 0.4627, 0.4973, 0.6813], ["O", 0.638, 0.775, 0.8244], ["Sc", 0.1894, 0.6064, 0.71], ["O", 0.1533, 0.8086, 0.9117], ["Sc", 0.3141, 0.9724, 0.9358], ["O", 0.3792, 0.6143, 0.7253], ["O", 0.304, 0.1232, 0.7968], ["O", 0.5787, 0.053, 0.681], ["Sc", 0.1953, 0.463, 0.8045], ["O", 0.4934, 0.1134, 0.8406], ["Sc", 0.1193, 0.4182, 0.877], ["Sc", 0.946, 0.7197, 0.7109], ["O", 0.8073, 0.1618, 0.9632], ["Sc", 0.9691, 0.2952, 0.7547], ["O", 0.3346, 0.8178, 0.8472], ["O", 0.9548, 0.008, 0.8037], ["O", 0.8123, 0.6696, 0.6309], ["Sc", 0.6784, 0.3842, 0.7321], ["O", 0.4614, 0.9331, 0.7902], ["Sc", 0.0046, 0.2282, 0.6587], ["O", 0.1612, 0.8385, 0.9663], ["O", 0.7642, 0.242, 0.7407], ["O", 0.336, 0.1545, 0.9652], ["Sc", 0.4948, 0.3243, 0.9441], ["Sc", 0.581, 0.6593, 0.7146], ["O", 0.0288, 0.8983, 0.6826], ["O", 0.4845, 0.9984, 0.9649], ["Zr", 0.8608, 0.5356, 0.8673], ["Sc", 0.3307, 0.4885, 0.6473], ["O", 0.1726, 0.2142, 0.6783], ["Sc", 0.8484, 0.3308, 0.9333], ["Sc", 0.5176, 0.1682, 0.6559], ["O", 0.6664, 0.3701, 0.6841], ["O", 0.8808, 0.2762, 0.6847], ["Sc", 0.278, 0.3857, 0.7087], ["Sc", 0.5766, 0.1113, 0.7644], ["Sc", 0.5945, 0.3264, 0.8229], ["Sc", 0.1813, 0.0446, 0.6551], ["O", 0.661, 0.8565, 0.9628], ["Sc", 0.1984, 0.4931, 0.9404], ["Zr", 0.5426, 0.1473, 0.8831], ["Sc", 0.3898, 0.9665, 0.7098], ["Sc", 0.7457, 0.078, 0.7073], ["Sc", 0.5211, 0.868, 0.6573], ["O", 0.4859, 0.4257, 0.8075], ["Sc", 0.1478, 0.1602, 0.8175], ["O", 0.3257, 0.7881, 0.6796], ["O", 0.1899, 0.485, 0.6744], ["O", 0.5049, 0.5018, 0.6257], ["O", 0.9975, 0.0098, 0.6294], ["O", 0.5537, 0.9595, 0.7341], ["O", 0.3521, 0.1726, 0.6272], ["O", 0.023, 0.4534, 0.7857], ["O", 0.2817, 0.5743, 0.9], ["O", 0.0091, 0.5076, 0.9629], ["Sc", 0.423, 0.7751, 0.7557], ["O", 0.4533, 0.1516, 0.7384], ["O", 0.0159, 0.6064, 0.6842], ["O", 0.1651, 0.3316, 0.6255], ["O", 0.1124, 0.4055, 0.7273], ["O", 0.4167, 0.1721, 0.9117], ["O", 0.5018, 0.007, 0.6272], ["O", 0.8705, 0.7167, 0.8634], ["O", 0.0666, 0.5625, 0.8658], ["O", 0.6351, 0.7654, 0.7568], ["O", 0.9808, 0.8795, 0.7389], ["O", 0.3222, 0.663, 0.9649], ["Zr", 0.3825, 0.2738, 0.7654], ["O", 0.4882, 0.4834, 0.9637], ["Sc", 0.8572, 0.4104, 0.6624], ["Sc", 0.9291, 0.5876, 0.7879], ["O", 0.0043, 0.5093, 0.6279], ["O", 0.6362, 0.8289, 0.6868], ["O", 0.8491, 0.6848, 0.9643], ["O", 0.1421, 0.9993, 0.8423], ["O", 0.707, 0.1621, 0.9082], ["Sc", 0.2752, 0.9497, 0.8213], ["Sc", 0.6251, 0.9875, 0.9379], ["Sc", 0.2627, 0.7453, 0.8862], ["O", 0.3437, 0.6753, 0.6279], ["O", 0.1695, 0.85, 0.6285], ["O", 0.4449, 0.93, 0.9077], ["O", 0.8113, 0.708, 0.7914], ["O", 0.5321, 0.462, 0.7421], ["O", 0.6112, 0.3039, 0.7798], ["Sc", 0.9467, 0.8345, 0.8278], ["O", 0.1516, 0.3356, 0.8403], ["Zr", 0.595, 0.6315, 0.7936], ["O", 0.8088, 0.4764, 0.8235], ["Sc", 0.9914, 0.6765, 0.9388], ["Sc", 0.1661, 0.6848, 0.6506], ["Sc", 0.8254, 0.8564, 0.6615], ["O", 0.2551, 0.7837, 0.7357], ["O", 0.8914, 0.0441, 0.6831], ["O", 0.234, 0.2142, 0.7332], ["O", 0.3888, 0.6469, 0.7945]]}, "structure_after_r2scan": {"lattice_angstrom": [[9.228, 5.328, 0.0], [-9.228, 5.328, 0.0], [0.0, 0.0, 46.275]], "sites_fractional": [["Si", 0.0018, 0.5004, 0.592], ["Si", 0.1682, 0.8364, 0.5927], ["Si", 0.9995, 0.0012, 0.5932], ["Si", 0.1652, 0.3303, 0.5909], ["Si", 0.3376, 0.668, 0.5915], ["Si", 0.3385, 0.168, 0.5923], ["Si", 0.5053, 0.5014, 0.5905], ["Si", 0.6703, 0.8368, 0.5926], ["Si", 0.5007, 0.9998, 0.5917], ["Si", 0.6686, 0.3348, 0.5928], ["Si", 0.8304, 0.6663, 0.5947], ["Si", 0.8353, 0.1721, 0.593], ["C", 0.1693, 0.6688, 0.5793], ["C", 0.3344, 0.0002, 0.5784], ["C", 0.1685, 0.1649, 0.5789], ["C", 0.3348, 0.4995, 0.5787], ["C", 0.5025, 0.8342, 0.5786], ["C", 0.5031, 0.334, 0.5783], ["C", 0.6694, 0.6699, 0.5785], ["C", 0.8356, 0.0042, 0.5793], ["C", 0.6674, 0.1682, 0.5791], ["C", 0.8346, 0.502, 0.5797], ["C", 0.9987, 0.833, 0.5802], ["C", 0.0014, 0.3352, 0.578], ["Si", 0.1672, 0.6672, 0.5381], ["Si", 0.3333, 0.9999, 0.5379], ["Si", 0.1667, 0.1656, 0.538], ["Si", 0.3335, 0.4999, 0.5377], ["Si", 0.5005, 0.8334, 0.5378], ["Si", 0.5006, 0.333, 0.5377], ["Si", 0.6677, 0.6676, 0.5379], ["Si", 0.8338, 0.0009, 0.5383], ["Si", 0.6669, 0.1671, 0.5381], ["Si", 0.8332, 0.5005, 0.5384], ["Si", 0.9992, 0.833, 0.5386], ["Si", 0.9998, 0.3334, 0.5377], ["C", 0.1667, 0.5, 0.5243], ["C", 0.3333, 0.8333, 0.5243], ["C", 0.1667, 1.0, 0.5243], ["C", 0.3333, 0.3333, 0.5243], ["C", 0.5, 0.6667, 0.5243], ["C", 0.5, 0.1667, 0.5243], ["C", 0.6667, 0.5, 0.5243], ["C", 0.8333, 0.8333, 0.5243], ["C", 0.6667, 1.0, 0.5243], ["C", 0.8333, 0.3333, 0.5243], ["C", 0.0, 0.6667, 0.5243], ["C", 0.0, 0.1667, 0.5243], ["Si", 0.1667, 0.5, 0.4834], ["Si", 0.3333, 0.8333, 0.4834], ["Si", 0.1667, 1.0, 0.4834], ["Si", 0.3333, 0.3333, 0.4834], ["Si", 0.5, 0.6667, 0.4834], ["Si", 0.5, 0.1667, 0.4834], ["Si", 0.6667, 0.5, 0.4834], ["Si", 0.8333, 0.8333, 0.4834], ["Si", 0.6667, 1.0, 0.4834], ["Si", 0.8333, 0.3333, 0.4834], ["Si", 0.0, 0.6667, 0.4834], ["Si", 0.0, 0.1667, 0.4834], ["C", 0.1667, 0.6667, 0.4697], ["C", 0.3333, 0.0, 0.4697], ["C", 0.1667, 0.1667, 0.4697], ["C", 0.3333, 0.5, 0.4697], ["C", 0.5, 0.8333, 0.4697], ["C", 0.5, 0.3333, 0.4697], ["C", 0.6667, 0.6667, 0.4697], ["C", 0.8333, 0.0, 0.4697], ["C", 0.6667, 0.1667, 0.4697], ["C", 0.8333, 0.5, 0.4697], ["C", 0.0, 0.8333, 0.4697], ["C", 0.0, 0.3333, 0.4697], ["Si", 0.1667, 0.6667, 0.429], ["Si", 0.3333, 0.0, 0.429], ["Si", 0.1667, 0.1667, 0.429], ["Si", 0.3333, 0.5, 0.429], ["Si", 0.5, 0.8333, 0.429], ["Si", 0.5, 0.3333, 0.429], ["Si", 0.6667, 0.6667, 0.429], ["Si", 0.8333, 0.0, 0.429], ["Si", 0.6667, 0.1667, 0.429], ["Si", 0.8333, 0.5, 0.429], ["Si", 0.0, 0.8333, 0.429], ["Si", 0.0, 0.3333, 0.429], ["C", 1.0, 0.5, 0.4155], ["C", 0.1667, 0.8333, 0.4155], ["C", 0.0, 0.0, 0.4155], ["C", 0.1667, 0.3333, 0.4155], ["C", 0.3333, 0.6667, 0.4155], ["C", 0.3333, 0.1667, 0.4155], ["C", 0.5, 0.5, 0.4155], ["C", 0.6667, 0.8333, 0.4155], ["C", 0.5, 1.0, 0.4155], ["C", 0.6667, 0.3333, 0.4155], ["C", 0.8333, 0.6667, 0.4155], ["C", 0.8333, 0.1667, 0.4155], ["Si", 1.0, 0.5, 0.3746], ["Si", 0.1667, 0.8333, 0.3746], ["Si", 0.0, 0.0, 0.3746], ["Si", 0.1667, 0.3333, 0.3746], ["Si", 0.3333, 0.6667, 0.3746], ["Si", 0.3333, 0.1667, 0.3746], ["Si", 0.5, 0.5, 0.3746], ["Si", 0.6667, 0.8333, 0.3746], ["Si", 0.5, 1.0, 0.3746], ["Si", 0.6667, 0.3333, 0.3746], ["Si", 0.8333, 0.6667, 0.3746], ["Si", 0.8333, 0.1667, 0.3746], ["C", 0.1667, 0.6667, 0.3609], ["C", 0.3333, 0.0, 0.3609], ["C", 0.1667, 0.1667, 0.3609], ["C", 0.3333, 0.5, 0.3609], ["C", 0.5, 0.8333, 0.3609], ["C", 0.5, 0.3333, 0.3609], ["C", 0.6667, 0.6667, 0.3609], ["C", 0.8333, 0.0, 0.3609], ["C", 0.6667, 0.1667, 0.3609], ["C", 0.8333, 0.5, 0.3609], ["C", 0.0, 0.8333, 0.3609], ["C", 0.0, 0.3333, 0.3609], ["H", 0.1667, 0.6667, 0.3378], ["H", 0.3333, 0.0, 0.3378], ["H", 0.1667, 0.1667, 0.3378], ["H", 0.3333, 0.5, 0.3378], ["H", 0.5, 0.8333, 0.3378], ["H", 0.5, 0.3333, 0.3378], ["H", 0.6667, 0.6667, 0.3378], ["H", 0.8333, 0.0, 0.3378], ["H", 0.6667, 0.1667, 0.3378], ["H", 0.8333, 0.5, 0.3378], ["H", 0.0, 0.8333, 0.3378], ["H", 0.0, 0.3333, 0.3378], ["Si", 0.0007, 0.5001, 0.9993], ["Si", 0.1652, 0.8322, 0.0009], ["Si", 0.9978, 0.9981, 0.0073], ["Si", 0.1662, 0.3322, 0.9997], ["Si", 0.3311, 0.6656, 0.9994], ["Si", 0.3326, 0.1612, 0.0004], ["Si", 0.4954, 0.4964, 0.9983], ["Si", 0.6615, 0.8308, 0.9976], ["Si", 0.4957, 0.997, 0.0004], ["Si", 0.6661, 0.3313, 0.9992], ["Si", 0.8298, 0.6658, 0.9987], ["Si", 0.8283, 0.165, 0.9986], ["C", 0.1644, 0.6654, 0.0137], ["C", 0.3309, 0.997, 0.0144], ["C", 0.1665, 0.1651, 0.0135], ["C", 0.332, 0.4987, 0.0135], ["C", 0.4983, 0.8319, 0.0133], ["C", 0.4986, 0.331, 0.0131], ["C", 0.6633, 0.6652, 0.0119], ["C", 0.8303, 0.9986, 0.0125], ["C", 0.6639, 0.1645, 0.0134], ["C", 0.8327, 0.4993, 0.0125], ["C", 0.9971, 0.8311, 0.0141], ["C", 0.9971, 0.3309, 0.0125], ["Si", 0.1665, 0.6662, 0.0542], ["Si", 0.3336, 0.9994, 0.0547], ["Si", 0.1674, 0.167, 0.0551], ["Si", 0.3334, 0.5004, 0.0539], ["Si", 0.4994, 0.8324, 0.0539], ["Si", 0.5002, 0.333, 0.0539], ["Si", 0.6651, 0.6659, 0.0533], ["Si", 0.832, 0.9996, 0.0546], ["Si", 0.6662, 0.1667, 0.0541], ["Si", 0.8329, 0.4995, 0.0537], ["Si", 0.9993, 0.8323, 0.0552], ["Si", 0.9992, 0.3334, 0.0537], ["C", 0.1667, 0.5, 0.0679], ["C", 0.3333, 0.8333, 0.0679], ["C", 0.1667, 1.0, 0.0679], ["C", 0.3333, 0.3333, 0.0679], ["C", 0.5, 0.6667, 0.0679], ["C", 0.5, 0.1667, 0.0679], ["C", 0.6667, 0.5, 0.0679], ["C", 0.8333, 0.8333, 0.0679], ["C", 0.6667, 1.0, 0.0679], ["C", 0.8333, 0.3333, 0.0679], ["C", 0.0, 0.6667, 0.0679], ["C", 0.0, 0.1667, 0.0679], ["Si", 0.1667, 0.5, 0.1088], ["Si", 0.3333, 0.8333, 0.1088], ["Si", 0.1667, 1.0, 0.1088], ["Si", 0.3333, 0.3333, 0.1088], ["Si", 0.5, 0.6667, 0.1088], ["Si", 0.5, 0.1667, 0.1088], ["Si", 0.6667, 0.5, 0.1088], ["Si", 0.8333, 0.8333, 0.1088], ["Si", 0.6667, 1.0, 0.1088], ["Si", 0.8333, 0.3333, 0.1088], ["Si", 0.0, 0.6667, 0.1088], ["Si", 0.0, 0.1667, 0.1088], ["C", 0.1667, 0.6667, 0.1224], ["C", 0.3333, 0.0, 0.1224], ["C", 0.1667, 0.1667, 0.1224], ["C", 0.3333, 0.5, 0.1224], ["C", 0.5, 0.8333, 0.1224], ["C", 0.5, 0.3333, 0.1224], ["C", 0.6667, 0.6667, 0.1224], ["C", 0.8333, 0.0, 0.1224], ["C", 0.6667, 0.1667, 0.1224], ["C", 0.8333, 0.5, 0.1224], ["C", 0.0, 0.8333, 0.1224], ["C", 0.0, 0.3333, 0.1224], ["Si", 0.1667, 0.6667, 0.1632], ["Si", 0.3333, 0.0, 0.1632], ["Si", 0.1667, 0.1667, 0.1632], ["Si", 0.3333, 0.5, 0.1632], ["Si", 0.5, 0.8333, 0.1632], ["Si", 0.5, 0.3333, 0.1632], ["Si", 0.6667, 0.6667, 0.1632], ["Si", 0.8333, 0.0, 0.1632], ["Si", 0.6667, 0.1667, 0.1632], ["Si", 0.8333, 0.5, 0.1632], ["Si", 0.0, 0.8333, 0.1632], ["Si", 0.0, 0.3333, 0.1632], ["C", 1.0, 0.5, 0.1767], ["C", 0.1667, 0.8333, 0.1767], ["C", 0.0, 0.0, 0.1767], ["C", 0.1667, 0.3333, 0.1767], ["C", 0.3333, 0.6667, 0.1767], ["C", 0.3333, 0.1667, 0.1767], ["C", 0.5, 0.5, 0.1767], ["C", 0.6667, 0.8333, 0.1767], ["C", 0.5, 1.0, 0.1767], ["C", 0.6667, 0.3333, 0.1767], ["C", 0.8333, 0.6667, 0.1767], ["C", 0.8333, 0.1667, 0.1767], ["Si", 1.0, 0.5, 0.2176], ["Si", 0.1667, 0.8333, 0.2176], ["Si", 0.0, 0.0, 0.2176], ["Si", 0.1667, 0.3333, 0.2176], ["Si", 0.3333, 0.6667, 0.2176], ["Si", 0.3333, 0.1667, 0.2176], ["Si", 0.5, 0.5, 0.2176], ["Si", 0.6667, 0.8333, 0.2176], ["Si", 0.5, 1.0, 0.2176], ["Si", 0.6667, 0.3333, 0.2176], ["Si", 0.8333, 0.6667, 0.2176], ["Si", 0.8333, 0.1667, 0.2176], ["C", 0.1667, 0.6667, 0.2313], ["C", 0.3333, 0.0, 0.2313], ["C", 0.1667, 0.1667, 0.2313], ["C", 0.3333, 0.5, 0.2313], ["C", 0.5, 0.8333, 0.2313], ["C", 0.5, 0.3333, 0.2313], ["C", 0.6667, 0.6667, 0.2313], ["C", 0.8333, 0.0, 0.2313], ["C", 0.6667, 0.1667, 0.2313], ["C", 0.8333, 0.5, 0.2313], ["C", 0.0, 0.8333, 0.2313], ["C", 0.0, 0.3333, 0.2313], ["H", 0.1667, 0.6667, 0.2544], ["H", 0.3333, 0.0, 0.2544], ["H", 0.1667, 0.1667, 0.2544], ["H", 0.3333, 0.5, 0.2544], ["H", 0.5, 0.8333, 0.2544], ["H", 0.5, 0.3333, 0.2544], ["H", 0.6667, 0.6667, 0.2544], ["H", 0.8333, 0.0, 0.2544], ["H", 0.6667, 0.1667, 0.2544], ["H", 0.8333, 0.5, 0.2544], ["H", 0.0, 0.8333, 0.2544], ["H", 0.0, 0.3333, 0.2544], ["O", 0.178, 0.2817, 0.7828], ["O", 0.0819, 0.7485, 0.8077], ["Sc", 0.0447, 0.0314, 0.7125], ["O", 0.6655, 0.328, 0.9634], ["O", 0.8729, 0.5372, 0.7424], ["Sc", 0.8608, 0.8798, 0.7661], ["O", 0.1697, 0.3268, 0.9651], ["Sc", 0.4875, 0.7939, 0.8216], ["O", 0.904, 0.0594, 0.7409], ["O", 0.6502, 0.3401, 0.8695], ["O", 0.8637, 0.4997, 0.913], ["O", 0.7573, 0.6371, 0.6901], ["O", 0.3448, 0.0533, 0.6801], ["O", 0.8451, 0.1932, 0.628], ["Sc", 0.639, 0.4882, 0.6582], ["O", 0.0245, 0.3411, 0.915], ["O", 0.6746, 0.8425, 0.6279], ["O", 0.6694, 0.3381, 0.6291], ["O", 0.4568, 0.452, 0.6816], ["O", 0.6415, 0.7448, 0.8225], ["Sc", 0.1918, 0.5865, 0.7108], ["O", 0.1565, 0.7937, 0.9118], ["Sc", 0.3137, 0.963, 0.9358], ["O", 0.3801, 0.5863, 0.7257], ["O", 0.2964, 0.0948, 0.7949], ["O", 0.5865, 0.0339, 0.6809], ["Sc", 0.1983, 0.4433, 0.8055], ["O", 0.4869, 0.0967, 0.8411], ["Sc", 0.1234, 0.4022, 0.8775], ["Sc", 0.9466, 0.695, 0.71], ["O", 0.8071, 0.156, 0.9634], ["Sc", 0.9889, 0.2711, 0.7576], ["O", 0.3395, 0.7969, 0.8465], ["O", 0.9541, 0.9837, 0.8032], ["O", 0.8107, 0.66, 0.6304], ["Sc", 0.6897, 0.3624, 0.7317], ["O", 0.4772, 0.9117, 0.7902], ["Sc", 0.9907, 0.1802, 0.6558], ["O", 0.1579, 0.8351, 0.966], ["O", 0.7766, 0.2236, 0.7417], ["O", 0.3351, 0.1505, 0.9651], ["Sc", 0.4933, 0.3179, 0.9438], ["Sc", 0.5767, 0.6225, 0.7139], ["O", 0.0253, 0.8726, 0.6814], ["O", 0.4852, 0.9947, 0.9647], ["Zr", 0.8623, 0.5186, 0.8673], ["Sc", 0.335, 0.4759, 0.6476], ["O", 0.1593, 0.1838, 0.6781], ["Sc", 0.8486, 0.3224, 0.9335], ["Sc", 0.5206, 0.1504, 0.6562], ["O", 0.676, 0.345, 0.6838], ["O", 0.896, 0.2554, 0.6837], ["Sc", 0.2682, 0.3584, 0.7073], ["Sc", 0.5881, 0.0902, 0.7648], ["Sc", 0.5958, 0.3071, 0.823], ["Sc", 0.1825, 0.0209, 0.6547], ["O", 0.6619, 0.8504, 0.963], ["Sc", 0.1988, 0.488, 0.9407], ["Zr", 0.5403, 0.1328, 0.8834], ["Sc", 0.3985, 0.9473, 0.7098], ["Sc", 0.7586, 0.0751, 0.7087], ["Sc", 0.5205, 0.8496, 0.6563], ["O", 0.4792, 0.3957, 0.8053], ["Sc", 0.1476, 0.138, 0.8171], ["O", 0.3279, 0.7749, 0.6799], ["O", 0.2074, 0.4806, 0.6757], ["O", 0.5107, 0.499, 0.6258], ["O", 0.9972, 0.0038, 0.6293], ["O", 0.5651, 0.9406, 0.7335], ["O", 0.351, 0.1642, 0.6276], ["O", 0.0275, 0.4338, 0.7867], ["O", 0.2849, 0.5616, 0.9], ["O", 0.0084, 0.5028, 0.9629], ["Sc", 0.4341, 0.7542, 0.7551], ["O", 0.4653, 0.1329, 0.738], ["O", 0.0195, 0.5837, 0.6843], ["O", 0.1624, 0.3233, 0.6261], ["O", 0.1101, 0.3838, 0.7275], ["O", 0.4165, 0.1625, 0.9118], ["O", 0.5006, 0.9953, 0.627], ["O", 0.8731, 0.6997, 0.8632], ["O", 0.0688, 0.5445, 0.8658], ["O", 0.6391, 0.74, 0.755], ["O", 0.9831, 0.8548, 0.738], ["O", 0.3212, 0.6608, 0.9646], ["Zr", 0.3875, 0.2462, 0.764], ["O", 0.4874, 0.4779, 0.9633], ["Sc", 0.8634, 0.3828, 0.6608], ["Sc", 0.9334, 0.5652, 0.7877], ["O", 0.0068, 0.5047, 0.6275], ["O", 0.6101, 0.7632, 0.6811], ["O", 0.8475, 0.6794, 0.9642], ["O", 0.1438, 0.9774, 0.8418], ["O", 0.7078, 0.1536, 0.9085], ["Sc", 0.277, 0.9288, 0.8208], ["Sc", 0.6263, 0.9806, 0.9383], ["Sc", 0.2652, 0.7309, 0.8858], ["O", 0.343, 0.6651, 0.6278], ["O", 0.1702, 0.8393, 0.6284], ["O", 0.4463, 0.9206, 0.9075], ["O", 0.8145, 0.6837, 0.7901], ["O", 0.5461, 0.4412, 0.7436], ["O", 0.6151, 0.2758, 0.7808], ["Sc", 0.9472, 0.8121, 0.8269], ["O", 0.1578, 0.3168, 0.841], ["Zr", 0.5964, 0.6021, 0.7912], ["O", 0.8112, 0.4588, 0.8236], ["Sc", 0.9888, 0.6691, 0.9388], ["Sc", 0.1682, 0.6735, 0.6513], ["Sc", 0.8131, 0.8223, 0.6606], ["O", 0.2677, 0.7667, 0.7363], ["O", 0.8732, 0.0054, 0.6835], ["O", 0.2357, 0.1914, 0.7327], ["O", 0.3928, 0.6216, 0.7935]]}, "definitions": "The barrier for holes is the channel's valence edge less the insulator's, and that for electrons is the insulator's conduction edge less the channel's. By our own rule, the glass's valence edge passes over one filled level for every 20 anions, which in oxides usually puts it 0.2 to 0.7 eV under the highest, and with nitrogen can put it further. Its conduction edge passes over up to as many empty levels that are spread over fewer than ten atoms.", "run_times": ["r²SCAN and HSE06 on the channel's crystal (8 atoms): 8 s on 16 vCPUs (Intel Xeon).", "melt, quench and vibrations of the glass with PET-MAD, 6 runs (102 atoms): 2,577 to 2,705 s each on 4 vCPUs (AMD EPYC).", "r²SCAN relaxation of the glass in the DFT code, 6 runs (102 atoms): 102 to 229 s each on 16 vCPUs (AMD EPYC, Intel Xeon).", "levels of the glass in the DFT code, once with HSE06 and twice with dielectric-dependent PBE0, 6 runs (102 atoms): 208 to 728 s each on 16 vCPUs (AMD EPYC, Intel Xeon).", "melt and quench of the insulator on the channel with PET-MAD, 10 runs (282 atoms): 1,263 to 1,778 s each on 16 vCPUs (AMD EPYC).", "r²SCAN relaxation of the stack in the DFT code, 10 runs (378 atoms): 177 to 737 s each on 16 vCPUs (AMD EPYC, Intel Xeon)."]}